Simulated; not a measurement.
{"material": "amorphous SiO₂/largely crystalline HfO₂ with an oxide layer of 75% La and 25% Zr", "family": "dipole layers between amorphous silica and largely crystalline hafnia", "design": {"dopant": "La", "codopant": "Zr", "share": 25}, "added_cations_1e14_per_cm2": {"La": 5.44, "Zr": 1.81}, "method": "Learned potentials made this structure. NEP89 quenched the two films, and PET-MAD relaxed them, and then, with every mass set to 25 u, melted the middle of the stack at 5000 K, held it at 3200 K for 4.5 ps, cooled it to 1400 K in 9 ps and then to 100 K, and relaxed it. r²SCAN at 500 eV (PAW, Γ point, dipole correction) then relaxed it for up to 12 steps, towards 0.12 eV/Å. Atoms tagged 0 stayed where the potentials put them, and those tagged 2 moved as one body. The undoped stacks' and crystalline oxides' values were calculated beforehand in the DFT code, with the same PAW files. A threshold shift is the vacuum step of a blank, which is the same stack with a layer of HfO₂, less this stack's.", "check_against_measurements": "This method missed its check: for six elements, differences between mean shifts were 0.32 V off, where 0.25 was allowed and predicting no change gives 0.44. That supports a large change's direction, and not its size. The other quantities are unchecked. No measured shift was compared for Zr.", "limits": "There is no silicon channel, gate metal or fixed charge, and the layer was put at the interface by hand. The potentials have no explicit long-range electrostatics. PET-MAD's energies favour large dipoles more than r²SCAN's do, so it probably exaggerates differences between layers. The slab's free faces can set its gap. The melt's height is fixed by an assumed volume for each oxide, which the added thickness mostly repeats.", "note": "This is one small glass. Its step scatters from glass to glass by 0.6 to 1.2 V, depending on the layer, so only the mean of many is a prediction. A state's shares are as the DFT code divides it among the atoms, and another division would give other shares.", "zero_of_the_shifts": "The blank only adds HfO₂ to HfO₂, which should shift nothing, yet its vacuum step lies 0.26 ± 0.05 V from that of the stack with no layer, for an unknown cause. So the zero of these shifts is unsure by about that much, and those from the blank were mostly more negative than the measured ones.", "threshold_shift_of_all_cells_V": {"mean": -0.582, "standard_error": 0.071, "cells": 128, "mean_from_the_stack_with_no_layer": -0.317}, "r2SCAN": {"vacuum_step_hafnia_less_silica_eV": 0.569, "slab_gap_eV": 3.545, "highest_filled_state_shares": {"Si": 0.0, "O": 0.95, "Hf": 0.05, "La": 0.01, "Zr": 0.0}, "lowest_empty_state_shares": {"Si": 0.25, "O": 0.64, "Hf": 0.0, "La": 0.11, "Zr": 0.0}, "threshold_shift_V": -1.836, "largest_force_left_eV_per_angstrom": 0.104, "dopants": {"La": {"effective_coordination_number": 5.39, "oxygen_bond_angstrom": 2.432, "share_of_its_oxygens_on_Si": 0.56, "share_of_its_oxygens_on_Hf": 0.41}, "Zr": {"effective_coordination_number": 4.34, "oxygen_bond_angstrom": 2.011, "share_of_its_oxygens_on_Si": 0.3, "share_of_its_oxygens_on_Hf": 0.6}}, "Si_O_Si_bridges": 42, "oxygens_on_one_Si": 12, "O_O_bonds": 0}, "structure_from_the_learned_potentials": {"cell_angstrom": [10.5, 10.5, 29.0], "elements": "Si O Si O O O O O O Si O O Si O O O Si O O O Si O O O Si O O O O O Si O Si Si Si Si Si Si O O O O O Si Si O O O Si O O Si O Si Si O O Si O Si O O O O Si O O O O O Si O O O O Hf O O O O Hf O O Hf O Hf Hf O O O O O Hf O Hf O Hf O Hf Hf Hf O Hf O Hf O Hf O Hf O O Hf O O Hf O Hf O O O O O O Hf Hf Hf Hf O O O O Hf O O O O O O O O O Hf O O La O O O La La O Zr O La O O Zr O O La O O O O La", "tags": "110101100111101110000000111110101111000111001001001010011001101110010001122221121222121211112112111212122211222112112211121112211222222211112212111111111111111111111", "positions_angstrom": [[6.903, 2.168, 14.834], [2.786, 3.754, 17.492], [9.562, 9.841, 6.422], [0.576, 8.373, 11.788], [8.583, 8.67, 5.814], [8.134, 4.467, 11.811], [5.759, 5.485, 11.481], [3.155, 3.699, 7.978], [9.185, 4.072, 5.718], [4.671, 4.422, 10.809], [2.572, 0.55, 9.776], [0.114, 0.312, 10.616], [7.954, 8.032, 9.549], [2.905, 9.26, 7.71], [4.819, 9.768, 9.392], [5.482, 3.556, 9.642], [3.231, 9.687, 9.216], [1.441, 1.63, 7.413], [7.373, 2.01, 5.897], [2.531, 6.176, 7.427], [7.741, 3.559, 6.348], [5.068, 5.57, 7.707], [2.299, 7.861, 5.487], [6.284, 1.317, 8.168], [1.385, 1.342, 10.573], [1.219, 2.747, 9.686], [9.503, 8.521, 9.758], [3.835, 3.604, 11.871], [8.814, 9.45, 12.179], [8.574, 0.166, 7.439], [8.386, 8.367, 13.332], [7.752, 3.458, 8.004], [5.668, 9.678, 10.784], [6.739, 2.658, 9.078], [7.865, 2.86, 11.979], [9.68, 1.539, 13.946], [7.122, 0.737, 6.912], [2.515, 6.272, 5.81], [0.587, 4.054, 7.433], [2.562, 4.249, 14.574], [9.201, 2.091, 12.469], [3.591, 5.41, 9.887], [2.121, 0.061, 5.509], [1.067, 1.28, 5.844], [7.362, 5.847, 11.502], [4.037, 5.784, 5.333], [10.129, 0.573, 5.51], [2.776, 8.428, 10.184], [3.575, 5.255, 8.262], [0.416, 9.106, 6.934], [1.543, 6.845, 15.896], [7.108, 8.424, 6.513], [6.782, 2.709, 13.236], [5.492, 5.781, 6.147], [1.964, 9.177, 6.384], [7.086, 9.085, 10.365], [5.62, 0.503, 11.627], [1.657, 3.068, 8.149], [7.347, 8.009, 8.073], [3.321, 8.488, 11.777], [7.878, 6.495, 10.106], [6.373, 9.893, 6.354], [2.846, 9.833, 12.473], [2.789, 0.792, 15.212], [10.026, 9.376, 11.105], [0.985, 2.749, 5.135], [1.237, 5.369, 5.262], [7.531, 2.317, 10.47], [6.233, 7.219, 5.881], [6.572, 4.59, 5.821], [0.334, 4.105, 5.832], [2.857, 7.13, 12.49], [2.363, 8.66, 19.333], [2.467, 8.139, 22.044], [0.704, 3.206, 23.86], [4.216, 7.025, 22.331], [5.961, 5.619, 21.846], [5.619, 9.455, 17.655], [4.294, 6.829, 20.242], [7.72, 0.399, 23.796], [6.146, 0.104, 19.499], [4.212, 3.21, 23.858], [0.71, 0.396, 23.802], [4.21, 1.774, 22.333], [0.06, 0.243, 14.116], [0.716, 7.022, 22.338], [9.51, 5.844, 19.493], [7.708, 3.208, 23.856], [2.684, 6.423, 18.131], [5.859, 3.995, 18.394], [5.755, 6.648, 18.121], [9.795, 7.211, 17.994], [9.458, 4.358, 23.433], [0.828, 1.446, 20.251], [5.77, 5.529, 19.815], [2.454, 0.362, 21.848], [1.179, 8.077, 17.747], [8.263, 4.649, 18.185], [4.308, 10.361, 16.24], [2.458, 4.357, 23.433], [2.454, 0.113, 19.758], [5.96, 2.89, 22.038], [2.803, 5.34, 16.232], [4.208, 5.649, 23.799], [0.706, 1.772, 22.331], [4.222, 8.457, 23.86], [4.222, 8.114, 18.562], [7.344, 6.685, 15.698], [5.961, 4.359, 23.427], [7.715, 8.458, 23.857], [5.966, 8.142, 22.036], [2.163, 5.311, 19.753], [0.468, 4.435, 19.328], [9.459, 5.618, 21.852], [9.554, 0.532, 19.608], [0.625, 5.007, 12.182], [9.469, 9.61, 23.429], [9.469, 8.14, 22.044], [4.115, 1.57, 20.219], [9.305, 1.643, 17.882], [7.956, 9.789, 19.239], [0.72, 8.455, 23.865], [4.733, 5.675, 15.747], [7.654, 2.736, 18.167], [4.171, 2.75, 18.597], [7.711, 1.774, 22.327], [5.969, 9.607, 23.428], [7.639, 6.431, 20.21], [0.731, 6.799, 20.226], [5.963, 0.365, 21.846], [7.707, 5.651, 23.805], [7.716, 7.025, 22.332], [4.212, 0.399, 23.801], [2.457, 2.886, 22.048], [9.464, 0.365, 21.841], [2.452, 5.614, 21.85], [8.329, 1.374, 14.876], [9.581, 7.918, 14.283], [3.102, 8.857, 16.949], [3.946, 4.268, 19.942], [0.71, 5.647, 23.81], [2.467, 9.608, 23.433], [4.496, 9.575, 19.93], [9.458, 2.892, 22.039], [5.459, 7.393, 14.073], [1.758, 1.865, 12.054], [0.527, 10.037, 18.687], [4.968, 8.449, 11.674], [4.08, 1.248, 13.1], [1.222, 6.466, 10.764], [7.22, 8.963, 14.26], [1.44, 3.589, 13.17], [4.451, 9.206, 14.664], [1.331, 8.697, 14.275], [0.126, 2.76, 14.527], [0.306, 9.293, 16.342], [6.501, 5.325, 16.721], [5.896, 1.541, 18.063], [7.04, 3.318, 16.008], [0.992, 1.163, 16.564], [7.708, 1.829, 20.046], [3.048, 0.986, 17.95], [5.59, 1.279, 15.106], [7.613, 7.006, 12.624], [8.486, 8.575, 16.47]]}, "structure_after_r2SCAN": {"cell_angstrom": [10.5, 10.5, 29.0], "elements": "Si O Si O O O O O O Si O O Si O O O Si O O O Si O O O Si O O O O O Si O Si Si Si Si Si Si O O O O O Si Si O O O Si O O Si O Si Si O O Si O Si O O O O Si O O O O O Si O O O O Hf O O O O Hf O O Hf O Hf Hf O O O O O Hf O Hf O Hf O Hf Hf Hf O Hf O Hf O Hf O Hf O O Hf O O Hf O Hf O O O O O O Hf Hf Hf Hf O O O O Hf O O O O O O O O O Hf O O La O O O La La O Zr O La O O Zr O O La O O O O La", "tags": "110101100111101110000000111110101111000111001001001010011001101110010001122221121222121211112112111212122211222112112211121112211222222211112212111111111111111111111", "positions_angstrom": [[6.991, 2.181, 14.717], [2.976, 3.746, 17.372], [9.562, 9.841, 6.422], [0.674, 8.388, 11.688], [8.583, 8.67, 5.814], [8.21, 4.485, 11.711], [5.812, 5.495, 11.449], [3.155, 3.699, 7.978], [9.185, 4.072, 5.718], [4.711, 4.432, 10.805], [2.621, 0.554, 9.732], [0.152, 0.313, 10.534], [8.002, 8.067, 9.526], [2.905, 9.26, 7.71], [4.88, 9.789, 9.323], [5.505, 3.552, 9.639], [3.292, 9.687, 9.198], [1.441, 1.63, 7.413], [7.373, 2.01, 5.897], [2.531, 6.176, 7.427], [7.741, 3.559, 6.348], [5.068, 5.57, 7.707], [2.299, 7.861, 5.487], [6.284, 1.317, 8.168], [1.431, 1.326, 10.541], [1.232, 2.742, 9.676], [9.564, 8.525, 9.675], [3.863, 3.627, 11.858], [8.898, 9.415, 12.107], [8.574, 0.166, 7.439], [8.515, 8.348, 13.291], [7.752, 3.458, 8.004], [5.745, 9.729, 10.713], [6.752, 2.651, 9.075], [7.955, 2.881, 11.908], [9.74, 1.511, 13.866], [7.122, 0.737, 6.912], [2.515, 6.272, 5.81], [0.587, 4.054, 7.433], [2.648, 4.131, 14.52], [9.295, 2.121, 12.393], [3.621, 5.41, 9.879], [2.121, 0.061, 5.509], [1.067, 1.28, 5.844], [7.413, 5.861, 11.458], [4.037, 5.784, 5.333], [10.129, 0.573, 5.51], [2.888, 8.396, 10.132], [3.575, 5.255, 8.262], [0.416, 9.106, 6.934], [1.729, 6.832, 15.753], [7.108, 8.424, 6.513], [6.863, 2.753, 13.144], [5.492, 5.781, 6.147], [1.964, 9.177, 6.384], [7.184, 9.191, 10.292], [5.684, 0.568, 11.525], [1.657, 3.068, 8.149], [7.347, 8.009, 8.073], [3.445, 8.478, 11.717], [7.906, 6.534, 10.069], [6.373, 9.893, 6.354], [2.939, 9.834, 12.355], [2.87, 0.742, 15.069], [10.097, 9.369, 11.03], [0.985, 2.749, 5.135], [1.237, 5.369, 5.262], [7.601, 2.314, 10.418], [6.233, 7.219, 5.881], [6.572, 4.59, 5.821], [0.334, 4.105, 5.832], [2.984, 7.134, 12.452], [2.591, 8.65, 19.168], [2.684, 8.119, 21.862], [0.921, 3.186, 23.677], [4.433, 7.005, 22.149], [6.178, 5.599, 21.663], [5.812, 9.448, 17.454], [4.495, 6.809, 20.063], [7.937, 0.379, 23.614], [6.344, 0.102, 19.341], [4.429, 3.19, 23.675], [0.927, 0.376, 23.62], [4.426, 1.754, 22.15], [0.125, 0.221, 13.987], [0.933, 7.002, 22.155], [9.714, 5.822, 19.33], [7.924, 3.188, 23.673], [2.9, 6.41, 17.968], [6.076, 3.987, 18.243], [5.958, 6.641, 17.955], [9.977, 7.188, 17.834], [9.675, 4.338, 23.25], [1.035, 1.442, 20.06], [5.978, 5.523, 19.65], [2.671, 0.342, 21.665], [1.356, 8.058, 17.635], [8.474, 4.627, 18.026], [4.436, 10.38, 16.136], [2.675, 4.337, 23.25], [2.66, 0.095, 19.596], [6.176, 2.87, 21.855], [2.967, 5.321, 16.103], [4.425, 5.629, 23.616], [0.923, 1.752, 22.148], [4.439, 8.437, 23.677], [4.43, 8.094, 18.388], [7.492, 6.698, 15.582], [6.178, 4.339, 23.244], [7.932, 8.438, 23.675], [6.183, 8.122, 21.854], [2.379, 5.291, 19.587], [0.68, 4.421, 19.168], [9.676, 5.598, 21.669], [9.755, 0.513, 19.462], [0.699, 4.997, 12.155], [9.686, 9.59, 23.246], [9.686, 8.12, 21.862], [4.345, 1.54, 20.035], [9.496, 1.601, 17.711], [8.155, 9.776, 19.025], [0.937, 8.435, 23.682], [4.885, 5.646, 15.59], [7.865, 2.723, 18.008], [4.385, 2.752, 18.444], [7.928, 1.754, 22.144], [6.186, 9.587, 23.245], [7.848, 6.426, 20.029], [0.949, 6.799, 20.018], [6.18, 0.345, 21.663], [7.924, 5.631, 23.622], [7.932, 7.005, 22.149], [4.429, 0.379, 23.618], [2.674, 2.866, 21.865], [9.681, 0.345, 21.659], [2.669, 5.594, 21.667], [8.365, 1.309, 14.74], [9.733, 7.87, 14.183], [3.29, 8.82, 16.777], [4.166, 4.249, 19.786], [0.927, 5.627, 23.627], [2.684, 9.588, 23.25], [4.72, 9.549, 19.755], [9.675, 2.872, 21.857], [5.582, 7.438, 14.019], [1.809, 1.841, 12.014], [0.716, 9.982, 18.588], [5.089, 8.469, 11.587], [4.134, 1.25, 13.042], [1.3, 6.457, 10.752], [7.378, 8.983, 14.221], [1.476, 3.55, 13.14], [4.616, 9.299, 14.494], [1.464, 8.718, 14.202], [0.16, 2.73, 14.491], [0.458, 9.3, 16.253], [6.671, 5.306, 16.56], [6.109, 1.537, 17.902], [7.22, 3.329, 15.86], [1.134, 1.186, 16.47], [7.925, 1.806, 19.882], [3.256, 0.963, 17.778], [5.643, 1.365, 15.019], [7.697, 7.002, 12.584], [8.616, 8.597, 16.443]]}, "run_times": ["melt and quench of 2 cells with the learned potential PET-MAD, 64 runs (165 atoms): 2,070 to 5,464 s each on 4 vCPUs (AMD EPYC, Intel Xeon).", "r²SCAN relaxation, 128 runs (165 atoms): 116 to 907 s each on 16 vCPUs (AMD EPYC, Intel Xeon).", "HSE06 single point, 4 runs (165 atoms): 551 to 879 s each on 16 vCPUs (AMD EPYC, Intel Xeon)."]}